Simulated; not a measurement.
{"material": "amorphous Sn₇₉Si₁₄Ga₇ oxide", "family": "amorphous oxide semiconductors", "design": {"base": "Sn", "second": "Si", "second_percent": 14, "third": "Ga", "third_percent": 7, "fourth": null, "fourth_percent": 0}, "nominal_atomic_percent": {"Ga": 2.36, "O": 66.27, "Si": 4.72, "Sn": 26.64}, "method": "One cell of this glass, which learned potentials quenched from the melt and DFT then relaxed. One cell's values scatter about the glass's. Springs kept the hot anions from pairing. So fast a quench leaves more disorder than a real glass has, and the composition may really crystallise or unmix. VASP then calculated the cells in r²SCAN+rVV10 at one k-point, without spin. A cell counts as relaxed if no force is over 0.15 eV/Å. A learned potential proposes how the ions follow a strain or a field, and directions in which it slides are pinned. That can leave one cell's modulus a fifth too high. The moduli are Voigt's averages, an upper bound. Neighbours are counted within 1.32 times the cation's usual distance to its three nearest anions, and their means are over the cations. The mean bond length averages each kind of bond's median. The formation energy is from the elements' crystals and molecules, whose runs had their own cutoff and k-meshes, with no correction. The electrons' responses are plain r²SCAN's. ε∞ is from our DFT code, by perturbation theory on a 3×3×3 mesh, with the cells as VASP had relaxed them. The ions' part of κ is VASP's, with Born charges from a finite field at one k-point. The spectrum is VASP's, of independent electrons on a 3×3×3 mesh, with the empty bands raised by HSE06's shift. Tauc's line is fitted where α is 30,000 to 200,000 per cm, and no gap is given where it ends well below the cells' lowest transitions. The index is at 633 nm, from our DFT code's ε∞, with that spectrum's dispersion.", "check_against_measurements": {"summary": "Against measurements on dense films and bulk glasses of oxides and oxynitrides, this method's mean error, and its root-mean-square error in a change, were: density 1% low and 5% (45 cases); Young's modulus 18% low and 21% (29 cases); index 1% high and 3% (34 cases); dielectric constant κ 3% low and 37% (76 cases); Tauc gap 13% low and 23% (31 cases, and 1 with no value). Over amorphous materials of all sorts, they were 1% high and 2% for 50 bond lengths, and 1% high and 13% for 53 coordination numbers. No formation energy or thermal conductivity was compared. Those cases had ε∞ from VASP's finite field at one k-point, so the index and κ with our DFT code's ε∞ haven't been compared with measurements.", "properties": {"density": {"bar": "met", "least_change_taken_as_resolved": "12%"}, "Young's modulus": {"bar": "missed, with an error in a change of 21% (23% among films), against a bar of 11% and 64% for predicting no change", "least_change_taken_as_resolved": "26%"}, "refractive index": {"bar": "missed, with an error in a change of 4.1% among films, against a bar of 3.5% and 19% for predicting no change", "least_change_taken_as_resolved": "7%"}, "dielectric constant κ": {"bar": "missed, with an error in a change of 37% (45% among films), against a bar of 15% and 90% for predicting no change", "least_change_taken_as_resolved": "57%"}, "mean bond length": {"bar": "missed, with an error in a change of 2.7% among films, against a bar of 2% and 22% for predicting no change", "least_change_taken_as_resolved": "4%"}, "mean coordination number": {"bar": "missed, with an error in a change of 13% (15% among films), against a bar of 10% and 69% for predicting no change", "least_change_taken_as_resolved": "17%"}}}, "atoms_in_the_cell": {"Ga": 4, "O": 66, "Si": 4, "Sn": 26}, "density_g_per_cm3": 5.972, "youngs_modulus_gpa": 111.401, "mean_coordination": 5.412, "mean_bond_length_angstrom": 2.01, "formation_energy_ev_per_atom": -1.891, "static_dielectric_constant": 13.457, "refractive_index": 2.038, "bulk_modulus_gpa": 98.571, "shear_modulus_gpa": 42.466, "electronic_dielectric_constant": 3.977, "hse06_gap_between_levels_at_gamma_ev": 2.598, "failures": [], "structure_from_the_learned_potential": {"cubic_cell_side_angstrom": 10.825, "positions_angstrom": {"Ga": [[5.73, 9.074, 8.37], [4.522, 5.25, 0.3], [7.872, 4.545, 0.377], [9.176, 2.425, 5.777]], "O": [[0.805, 9.973, 10.549], [0.259, 2.838, 5.709], [7.326, 10.365, 4.715], [4.296, 5.415, 9.143], [2.974, 8.583, 9.599], [10.721, 5.781, 5.87], [8.636, 6.166, 10.464], [6.032, 1.621, 0.548], [5.377, 6.694, 1.265], [2.686, 0.297, 9.075], [7.989, 5.318, 2.119], [1.325, 2.113, 0.313], [9.676, 6.429, 8.013], [0.788, 6.975, 9.824], [8.55, 0.814, 10.558], [3.478, 2.494, 5.046], [4.358, 8.928, 7.288], [0.994, 7.427, 4.309], [5.587, 10.103, 9.932], [4.533, 1.118, 7.049], [4.193, 10.149, 4.513], [1.866, 4.768, 4.776], [6.915, 7.707, 3.48], [10.253, 7.821, 1.348], [5.104, 9.374, 2.13], [8.094, 2.875, 1.471], [2.419, 2.364, 2.86], [3.795, 7.284, 4.083], [8.38, 4.028, 5.026], [2.042, 8.705, 1.822], [3.843, 2.643, 9.587], [9.249, 8.828, 3.767], [8.917, 0.955, 7.025], [9.047, 9.004, 9.348], [9.914, 8.978, 6.407], [8.703, 1.901, 4.015], [1.799, 0.724, 6.317], [1.0, 9.375, 7.978], [7.17, 5.597, 7.919], [7.892, 8.566, 1.107], [10.312, 10.744, 1.781], [7.242, 8.588, 7.375], [9.239, 3.547, 7.365], [1.798, 10.76, 3.384], [2.922, 6.247, 0.224], [5.665, 1.802, 3.352], [0.03, 3.023, 2.851], [6.151, 4.455, 10.579], [0.078, 1.383, 8.579], [9.167, 3.694, 10.042], [5.118, 3.744, 6.781], [2.628, 3.058, 7.338], [8.177, 6.736, 5.343], [1.996, 6.41, 7.251], [0.964, 4.214, 8.7], [0.347, 5.008, 0.637], [3.462, 0.339, 0.994], [3.666, 3.998, 1.448], [6.16, 7.683, 9.61], [10.113, 5.674, 3.379], [2.108, 9.044, 5.695], [5.42, 4.664, 3.731], [7.59, 0.253, 2.12], [6.873, 2.423, 8.701], [10.553, 0.383, 4.9], [1.714, 5.687, 2.583]], "Si": [[1.866, 9.709, 9.315], [0.838, 5.813, 4.021], [7.557, 1.415, 0.936], [4.035, 2.589, 6.576]], "Sn": [[4.278, 3.147, 3.246], [5.962, 8.558, 0.59], [8.838, 2.096, 8.823], [1.845, 2.288, 9.149], [1.232, 6.969, 1.061], [8.693, 5.308, 6.535], [2.716, 6.663, 9.095], [1.574, 0.118, 1.393], [4.534, 0.954, 10.312], [2.637, 8.832, 3.743], [5.799, 10.708, 3.397], [8.74, 7.193, 2.608], [0.686, 7.727, 6.357], [1.52, 3.719, 1.625], [8.045, 7.323, 8.894], [5.36, 6.541, 3.278], [8.033, 8.643, 5.49], [9.141, 0.021, 3.493], [9.545, 9.549, 0.301], [10.745, 0.015, 6.944], [1.379, 1.672, 4.478], [5.871, 4.146, 8.569], [1.25, 4.41, 6.639], [10.354, 5.32, 9.653], [3.47, 10.39, 6.394], [9.01, 3.79, 3.126]]}}, "structure_relaxed_by_dft": {"cubic_cell_side_angstrom": 10.803, "positions_angstrom": {"Ga": [[5.706, 9.037, 8.35], [4.515, 5.239, 0.305], [7.862, 4.536, 0.371], [9.152, 2.405, 5.764]], "O": [[0.803, 9.958, 10.53], [0.261, 2.825, 5.703], [7.303, 10.354, 4.713], [4.286, 5.408, 9.104], [2.986, 8.574, 9.585], [10.706, 5.745, 5.844], [8.625, 6.163, 10.433], [6.015, 1.631, 0.544], [5.37, 6.684, 1.275], [2.677, 0.3, 9.039], [7.955, 5.314, 2.117], [1.321, 2.109, 0.313], [9.676, 6.433, 7.978], [0.791, 6.976, 9.795], [8.53, 0.809, 10.53], [3.485, 2.458, 5.034], [4.329, 8.871, 7.269], [0.978, 7.409, 4.307], [5.587, 10.091, 9.901], [4.537, 1.099, 7.059], [4.181, 10.135, 4.516], [1.879, 4.74, 4.755], [6.905, 7.705, 3.5], [10.234, 7.813, 1.342], [5.079, 9.346, 2.138], [8.086, 2.869, 1.467], [2.408, 2.35, 2.852], [3.779, 7.267, 4.092], [8.336, 4.02, 5.017], [2.047, 8.69, 1.819], [3.835, 2.662, 9.565], [9.234, 8.813, 3.753], [8.881, 0.94, 7.018], [9.032, 9.001, 9.319], [9.875, 8.961, 6.387], [8.671, 1.894, 3.999], [1.791, 0.72, 6.319], [0.982, 9.338, 7.974], [7.162, 5.584, 7.899], [7.869, 8.544, 1.099], [10.293, 10.74, 1.777], [7.22, 8.569, 7.346], [9.239, 3.539, 7.359], [1.792, 10.735, 3.384], [2.925, 6.247, 0.222], [5.658, 1.805, 3.322], [0.023, 3.025, 2.847], [6.141, 4.454, 10.555], [0.074, 1.376, 8.566], [9.16, 3.687, 10.016], [5.122, 3.728, 6.759], [2.631, 3.039, 7.316], [8.197, 6.72, 5.327], [1.989, 6.397, 7.232], [0.976, 4.21, 8.683], [0.349, 5.002, 0.625], [3.466, 0.341, 0.979], [3.658, 3.985, 1.443], [6.143, 7.654, 9.593], [10.083, 5.656, 3.37], [2.086, 9.02, 5.699], [5.406, 4.655, 3.726], [7.57, 0.243, 2.108], [6.855, 2.424, 8.688], [10.526, 0.384, 4.897], [1.706, 5.675, 2.578]], "Si": [[1.861, 9.688, 9.298], [0.83, 5.793, 4.018], [7.539, 1.413, 0.933], [4.043, 2.566, 6.566]], "Sn": [[4.263, 3.141, 3.238], [5.938, 8.548, 0.589], [8.818, 2.085, 8.806], [1.839, 2.284, 9.128], [1.238, 6.963, 1.06], [8.677, 5.287, 6.523], [2.722, 6.662, 9.069], [1.578, 0.129, 1.393], [4.531, 0.965, 10.27], [2.616, 8.81, 3.748], [5.782, 10.688, 3.391], [8.726, 7.179, 2.599], [0.663, 7.705, 6.356], [1.509, 3.714, 1.626], [8.034, 7.319, 8.866], [5.349, 6.536, 3.288], [8.002, 8.623, 5.461], [9.128, 0.022, 3.481], [9.525, 9.539, 0.301], [10.716, 0.007, 6.935], [1.386, 1.659, 4.482], [5.852, 4.146, 8.55], [1.262, 4.392, 6.621], [10.34, 5.318, 9.625], [3.455, 10.357, 6.396], [8.982, 3.784, 3.124]]}}, "run_times": ["r²SCAN response to a field in our DFT code, 4 runs (100 to 101 atoms): 29 to 36 s each on one H100."]}